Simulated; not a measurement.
{"formula": "Ni20Zn3B6", "space_group": "Fm-3m", "property": "a calculation that gave no result", "of": {"calculation": "a search for hops in a learned potential", "settings": {"ion": "Ni", "by": "interstitial"}}, "method": {"name": "a search for hops in a learned potential, for the crystal as relaxed in r²SCAN", "program": "UPET 0.3.1, and the DFT code"}, "structure": {"cell": {"a": 10.392}, "sites": [["Ni", "32f", 0.383, 0.383, 0.383], ["Ni", "48h", 0, 0.169, 0.169], ["Zn", "4a", 0, 0, 0], ["Zn", "8c", 0.25, 0.25, 0.25], ["B", "24e", 0.275, 0, 0]], "relaxed_in": "r²SCAN", "starting_structure": "a calculated one from the Materials Project"}, "ground_state": {"method": "r²SCAN", "program": "dft", "energy_above_hull_meV_per_atom": 0, "magnetic_order": "none"}, "notes_on_the_results": {"notes": ["No barrier is given for interstitial Ni, since the search in the learned potential failed to reach the saddle of a hop that may decide the barrier, and a second search, in PET-OMat, gave no sound path either. So DFT had no sound path to calculate. The search ran in the learned potential PET-MAD, in a supercell of 116 atoms that repeats every 10.4 Å, with the crystal's lattice held. The interstitial and its saddles were then relaxed again in a cell of 232 atoms (14.7 Å), whose energies are given. The interstitial can rest in several forms. Form A is at (0.50, 0.50, 0.50), with 8 Ni at 2.28 Å and 6 B at 2.30 Å. Form B, which is 1.49 eV higher, is at (0.15, 0.15, 0.15), with 6 Ni at 2.15 to 2.44 Å and 1 Zn at 2.20 Å. Energies are counted from the interstitial's lowest form. The interstitial's lowest hops are one from form B to form B, in which 2 atoms move together, by 1.59 and 1.57 Å, with its saddle at 1.57 eV; one from form A to form B, in which 2 atoms move together, by 2.44 and 2.10 Å, at 2.06 eV. Of 7 candidate hops, 4 were followed to a saddle, and 2 of those proved to be several hops in a row. As the potential relaxes them, without DFT, the hops that it followed to a saddle cross the crystal in all three directions at 2.06 eV, which is at best an upper limit. That figure doesn't count as a value. Halfway along, and roughly relaxed by the potential in the smaller cell, one hop whose saddle wasn't reached lies at 1.98 eV. The search broke down there, so that is no result. The search was then repeated with PET-OMat as the potential. As the potential relaxes them, without DFT, the hops that it followed to a saddle cross the crystal in all three directions at 2.12 eV, which is at best an upper limit. That figure doesn't count as a value. Halfway along, and roughly relaxed by the potential in the smaller cell, one hop whose saddle wasn't reached lies at 2.06 eV. The search broke down there, so that is no result. Every barrier, place, length and energy here, but the perfect crystal's, comes from structures that the learned potential relaxed and DFT didn't. Fixed settings of the search for hops, unless a run says otherwise: BFGS relaxes the defect's forms to 0.015 eV/Å or for 150 steps, whichever comes first. Each hop is first relaxed halfway along, in up to 5 of the roomiest ways past the atoms in between. Only hops that may bear on a barrier, and a few more, get a band, by one of those ways. Another way gets one only if its middle lies below that band's top, so a lower way can be missed. A band starts with 5 to 9 images between its ends, and has springs of 1 eV/Å² and the improved tangent. FIRE moves it to 0.3 eV/Å or for 25 steps, and then, with its top image climbing and looser limits for the others, to 0.04 eV/Å or for 80 steps. A band that passes a resting place is split there. A top image that hasn't settled is then moved on its own, by BFGS. A hop is given up if its ends relax to other places, if over 0.12 eV/Å is left on its top image, or if an atom jumps over 2.2 Å between images. In a larger cell BFGS relaxes each form and saddle to 0.01 eV/Å or for 110 steps, with a saddle kept from moving along its unstable mode, or along its band if none is found. It counts as lost there if its fastest atom's distance to one of its 4 nearest neighbours changes by over 0.3 Å. Any band still running 120 minutes into the search is stopped, and so is any relaxation at 180 minutes. Fixed settings of the denser bands in PET-MAD: up to 12 hops that still have no saddle, and may decide the easiest path or the barrier that was asked for, get such bands from two starts, and keep the lower. Those have 7 to 35 images between their ends, whatever number the run has set, and springs of 5 eV/Å². FIRE moves them whole for up to 250 steps, and only then do their top images climb, by BFGS. They are given up 220 minutes into the search, and in this potential the search's other two limits on time are 180 minutes longer than usual. Within one search, any second potential only recalculates the energies, with no atom moved, and its figures aren't given here."]}, "run_times": {"this_calculation": ["The learned potential PET-MAD, relaxations and nudged elastic bands for an interstitial's hops, then single points of the smaller cell in PET-OMat (117 atoms, at least 4 paths, minima and saddles relaxed again with 233 atoms): 3.8 h on 16 vCPUs (AMD EPYC).", "The learned potential PET-OMat, relaxations and nudged elastic bands for an interstitial's hops, then single points of the smaller cell in PET-MAD (117 atoms, at least 3 paths, minima and saddles relaxed again with 233 atoms): 52 min on 16 vCPUs (AMD EPYC).", "Together these used 74 vCPU-hours."]}}